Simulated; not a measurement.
{"formula": "YAgAu2", "space_group": "Pmmn", "property": "orbital make-up of the electronic states", "method": {"name": "r²SCAN, with Löwdin's projections of the states", "program": "our DFT code", "known_error": "In our tests on 61 crystals, our DFT code and VASP agreed within 0.05 eV on a centre and 1 point on a share nine times in ten, but another choice of orbitals often changes a share by 10 to 60% of itself, and typically moves a centre by 0.1 eV, or by 0.3 for an early metal's d and 0.7 for a metal's p."}, "notes": ["Our DFT code projects the states on free atoms' orbitals, made orthogonal by Löwdin's method, and our own script averages over energy, so counts and shares are approximate.", "A shell's centre is the mean energy of the middle 80% of its filled states, over all its element's atoms, and its marks are the means around their 10% and 90% points. Its count includes its share of the bonds, so a formally empty shell has one too.", "Energies are from the Fermi level, and states are counted down to −12 eV, or −17 for Y 4d. A shell may have gaps between its marks, so its centre is a mean and needn't be a level. Weight in a distant band can pull a mark far out, and the centre too.", "Densities of states are of both spins, and are converged to about 5%, except beside narrow peaks and in dips. Those at the Fermi level are averaged over about 0.1 eV, so beside a steep edge they take in its tail.", "The d shell of Y is wide enough to take in part of the neighbours' states, so its weight in the filled states and at the Fermi level can be too high.", "These states are calculated without spin–orbit coupling, which would split Au 5d."], "caution": "Some of these results are doubtful; see the notes after them.", "structure": {"origin_choice": 2, "cell": {"a": 4.949, "b": 6.436, "c": 5.025}, "sites": [["Y", "2a", 0.25, 0.25, 0.1778], ["Ag", "2b", 0.25, 0.75, 0.198], ["Au", "4e", 0.25, 0.5058, 0.6832]], "relaxed_in": "r²SCAN", "starting_structure": "a calculated one from the Open Quantum Materials Database"}, "values": {"filled_shells": {"Y 4d": {"electrons_per_atom": 2.2, "centre_eV": -2.94, "lower_mark_eV": -6.1, "upper_mark_eV": -0.3}, "Ag 4d": {"electrons_per_atom": 9.8, "centre_eV": -4.86, "lower_mark_eV": -6.0, "upper_mark_eV": -3.5}, "Au 5d": {"electrons_per_atom": 9.7, "centre_eV": -4.7, "lower_mark_eV": -6.0, "upper_mark_eV": -3.4}}, "states_at_the_fermi_level_per_eV_per_atom": 0.4, "mean_states_per_eV_per_atom_in_ranges_from_the_fermi_level": {"−1.5 to 0 eV": 0.33, "−0.3 to 0 eV": 0.41, "0 to 0.3 eV": 0.4, "0 to 1.5 eV": 0.39}, "shares_at_the_fermi_level_percent": {"Y 4d": 48, "Au 5d": 7, "Ag 4d": 2, "the rest": 43}, "states_at_the_fermi_level_per_eV_per_atom_of_its_element": {"Y 4d": 0.77, "Ag 4d": 0.029, "Au 5d": 0.053}}, "ground_state": {"method": "r²SCAN", "program": "our DFT code", "energy_above_hull_meV_per_atom": 39, "magnetic_order": "none"}, "notes_on_the_results": {"notes": ["Within 1.5 eV of the Fermi level the density of states, per eV and atom and averaged over about 0.1 eV, is highest (0.44) at +0.90 eV. Within 1.5 eV of the Fermi level it is lowest (0.27) at −1.25 eV.", "The rest of the states lies in shells that aren't named, such as most elements' outer s, or in no orbital, as between the atoms. At the Fermi level it is so large that the named shells are a poor description. Most metals' empty p shells aren't projected on, so their neighbours' counts and shares take in part of that weight."]}, "run_times": {"this_property": ["Our DFT code, r²SCAN single point with density of states (8 atoms, 294 k-points, 1,690-point k-mesh for the density of states): 24 s on 16 vCPUs (AMD EPYC)."]}}